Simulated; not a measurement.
{"formula": "SrSeO3", "space_group": "P2_1/c", "property": "point defect", "of": {"defect": "S on O's site", "site": ["O", "4e", 0.3539, -0.0628, 0.7657]}, "method": {"name": "HSE06 supercell at one k-point, with the atoms held where r²SCAN+rVV10 left them after a search in PBEsol, and corrected for its size", "program": "VASP 6.6.1, with our DFT code for the band gap and the permittivities, and pydefect 0.10.1 for the correction", "known_error": "This sort of defect wasn't checked systematically, but donors' levels deeper than 0.1 eV were 0.3 eV from measured ones on average, and anion vacancies' 0.5 eV; it binds localised holes less deeply than our study in r²SCAN, by up to 2 eV in the widest gaps."}, "notes": ["Charges from +4 to −2 were calculated, in a supercell of 80 atoms whose images lie 11.4 Å apart. There, at one mean-value k-point, away from Γ, VASP relaxed 25 defect structures with PBEsol, and then, with r²SCAN+rVV10, the best at each charge that the defect held. A relaxation stops, often at its first step in the second functional, once it is predicted to gain under 4 meV more in the first or 8 meV in the second, and that gain is counted. One that runs out of steps may have up to 50 meV left. The size correction (after Kumagai and Oba) uses a static permittivity of 9.1 to 16.7 by axis. Of three sites it is on the one that is lowest at a charge of 0, by 0.82 and 1.16 eV in PBEsol. Its other charges were started only there, and on another site its levels may differ.", "No charge more positive than +4 was calculated, though it may reach one, so a level may be missing. An electron that might trap itself beside it wasn't sought. Only the nearest neighbours are listed, so longer bonds may be left out.", "The remaining notes are on the crystal's structure and ground state.", "The gap in r²SCAN+rVV10 is typically 20 to 30% too narrow, by our tests."], "caution": "Some of these results are doubtful; see the notes after them.", "values": {"host_band_gap_eV": 5.89, "stable_charges": null, "transition_levels": [{"charges": "+4/0", "above_valence_band_eV": 0.68, "below_conduction_band_eV": 5.21}, {"charges": "0/-2", "above_valence_band_eV": null, "below_conduction_band_eV": null}]}, "structure": {"cell": {"a": 5.706, "b": 6.486, "c": 8.132, "beta": 95.38}, "sites": [["Sr", "4e", 0.1454, 0.215, 0.1746], ["Se", "4e", 0.3424, 0.6927, 0.0823], ["O", "4e", 0.0966, 0.6584, 0.5973], ["O", "4e", 0.3539, -0.0628, 0.7657], ["O", "4e", 0.2296, 0.5087, 0.9479]], "relaxed_in": "r²SCAN+rVV10", "starting_structure": "a calculated one from the Alexandria database"}, "ground_state": {"method": "r²SCAN+rVV10", "program": "our DFT code", "energy_above_hull_meV_per_atom": 71, "magnetic_order": "none"}, "notes_on_the_results": {"notes": ["VASP then ran HSE06 on eight of the defect's structures and on the perfect cell, with the atoms held. Those are the states that were stable in r²SCAN or might become so, and the hybrid hasn't tested any other charge. The valence-band top is the perfect cell's highest level, moved by r²SCAN's step from its k-point to the true top, and the gap of 5.9 eV is HSE06's by our DFT code.", "The study in r²SCAN has these doubts. At a charge of −2, but for the move of the conduction-band bottom to HSE06's, electrons are bound hardly more deeply than in the perfect crystal, if at all, and may lie on the host. So that charge isn't counted. By this method a hole also traps itself in the perfect crystal, by 0.68 eV, so no more than the rest of its depth binds it to the defect. Whether a charge more negative than 0 is stable isn't known, since that turns on an energy that this method can't give. The hybrid ran only on its structures, so a level beside a charge of −2 isn't settled here either.", "As the Fermi level rises through the gap, the defect's charge seems to go from +4 to 0, then −2. (+4/0) lies 0.68 eV above the valence-band top and 5.21 eV below the conduction-band bottom. It takes more than one electron at once (negative U), and there the charge +3 lies 0.25 eV higher, +2 lies 0.07 eV higher and +1 lies 0.07 eV higher. (0/−2) isn't settled, and came out 4.09 eV above the valence-band top and 1.80 eV below the conduction-band bottom. It takes more than one electron at once (negative U), and there the charge −1 lies 0.23 eV higher.", "Counting from the valence-band top, the study from r²SCAN+rVV10's energies, in the same gap, has (+4/+1) unsettled at 0.51 eV; (+1/0) at 1.02 eV; (0/−2) at 4.05 eV. That study's energy at a charge of +1 isn't plain r²SCAN's, whose self-interaction tends to spread a carrier. The trapped hole's energy is taken from its orbital, as calculated in the same structure without that carrier. Not all of that study's levels are settled.", "At a charge of 0, it has 3 Se at 2.19 to 3.04 Å and 2 Sr at 2.95 to 3.06 Å, where O had 3 Se at 1.71 to 3.15 Å and 2 Sr at 2.62 to 3.02 Å, and lies 0.4 Å off the site. At a charge of −2, it has 3 Se at 2.73 to 3.13 Å, 4 Sr at 2.84 to 3.00 Å and 4 O at 3.03 to 3.32 Å, where O had 1 Se at 1.71 Å, 3 Sr at 2.62 to 3.10 Å and 2 O at 3.23 to 3.26 Å, and lies 1.0 Å off the site. At a charge of +4, it has 1 O at 1.56 Å, where O had 1 Se at 1.71 Å (of which 1 Se is now 3.88 Å away), and lies 1.5 Å off the site, and one O atom has moved 2.7 Å towards the defect's site.", "At a charge of +3, HSE06 leaves a force of 1.1 eV/Å, net of any in the perfect cell, on an atom of a localised state that misses being stable by 0.25 eV, so that state might gain up to some tenths of an eV by relaxing. With self-interaction taken out, the study in r²SCAN traps a hole 1.02 eV from the valence-band top, at a charge of +1. Methods can differ by half an eV or more on such a carrier, even on one structure.", "In the study in r²SCAN, the last hole at a charge of +4 is bound hardly more deeply, if at all, than one that traps itself in the perfect crystal, which gains 0.68 eV with its self-interaction avoided. So it may belong or pass to the host, and that charge may not be stable. HSE06 often makes so wide a gap too narrow, by a few tenths of an eV or, in the widest, by over 2 eV, so levels may lie further from one edge or both than is given, and one just inside the true gap may be missed.", "The remaining notes are on the crystal's structure and ground state.", "The crystal's relaxation moved far from the starting structure.", "The crystal's strongest bonds, judged by their lengths, formed layers before its relaxation, and now form a three-dimensional network.", "The crystal lies 71 meV per atom above another structure of this formula, a measured one (COD 2213989) in space group P2_1/m."]}, "run_times": {"this_property": ["Our DFT code, r²SCAN single point (20 atoms, 36 k-points): 25 s on 4 vCPUs (Intel Xeon).", "Our DFT code, r²SCAN single point (20 atoms, 126 k-points): 17 s on 16 vCPUs (Intel Xeon).", "Our DFT code, r²SCAN single point with band energies (20 atoms, 36 k-points, bands at 94 k-points): 16 s on 16 vCPUs (Intel Xeon).", "Our DFT code, r²SCAN single point with band energies, 2 runs (20 atoms): 23 s (60 k-points, bands at 4 k-points) and 28 s (36 k-points, bands at 10 k-points) on 4 vCPUs (Intel Xeon).", "Our DFT code, HSE06 single point (20 atoms, 24 k-points): 51 s on 16 vCPUs (Intel Xeon).", "Our DFT code, r²SCAN DFPT Γ-point phonons, permittivity and Born charges with their ground state (20 atoms, 36 k-points, further k-points of its own for the field's response): 45 s on 16 vCPUs (Intel Xeon).", "pydefect, finite-size charge corrections, 39 runs: 1 to 3 s each on 4 vCPUs, summing to 78 s.", "Its runs, timed or not, include those on the perfect crystal, and the semilocal search for the defect's structures."]}}